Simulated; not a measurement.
{"formula": "Ni5Al3", "space_group": "Cmmm", "property": "vacancy", "of": {"defect": "Ni vacancy", "site": ["Ni", "4h", 0.2765, 0, 0.5], "charge": 0}, "method": {"name": "r²SCAN supercell, relaxed in a fixed cell", "program": "dft", "known_error": "In 25 pure metals the vacancy's energy was 0.3 eV from the measured one on average and up to 1.1 eV off; no alloy or metallic compound was checked, and of magnetic compounds only two oxides, whose O vacancies were 0.3 and 0.9 eV too high."}, "notes": ["It is in a supercell of 64 atoms that repeats every 9.9 Å.", "In the compound the chemical potential of Ni is at most its element's, and wherever it is lower, the vacancy costs less by as much.", "An element's sites are numbered in the order in which the structure lists them."], "values": {"formation_energy_with_its_atom_put_in_its_element_eV": 1.49, "the_same_with_no_atom_moved_eV": 1.73, "element_as": "ferromagnetic fcc Ni (space group Fm-3m)", "change_of_net_moment_muB": 0.0}, "structure": {"cell": {"a": 6.593, "b": 7.385, "c": 3.726}, "sites": [["Ni", "2a", 0, 0, 0], ["Ni", "4e", 0.25, 0.25, 0], ["Ni", "4h", 0.2765, 0, 0.5], ["Al", "2b", 0.5, 0, 0], ["Al", "4j", 0, 0.2206, 0.5]], "relaxed_in": "r²SCAN", "starting_structure": "a calculated one from the Materials Project"}, "ground_state": {"method": "r²SCAN", "program": "dft", "energy_above_hull_meV_per_atom": 0, "magnetic_order": "none"}, "notes_on_the_results": {"notes": ["Of the sites that DFT relaxed, the cheapest is Ni3.", "Relaxing moves the nearest atoms: 6 Al by between 0.19 Å inwards and 0.01 Å outwards; 6 Ni by 0.04 Å outwards on average.", "A learned potential (PET-OMat) gave DFT its first guesses, and found no other low minimum by pushing the atoms around this vacancy. Also relaxed: Ni2, 0.14 eV higher (its largest move is Al's 0.11 Å); Ni1, 0.24 eV higher (its largest move is Al's 0.06 Å)."]}, "run_times": {"this_property": ["The learned potential PET-OMat, relaxations of a supercell with a vacancy (63 atoms, 3 defect positions): 31 s on 16 vCPUs (Intel Xeon).", "r²SCAN relaxation in a fixed cell, 4 runs (3×3×3 k-mesh, 4 steps): from 1.7 min (63 atoms) to 8.4 min (64 atoms) on 16 vCPUs, summing to 15 min.", "r²SCAN single point, 12 runs: from 14 s (8 atoms, 1,728 k-points) to 11 min (63 atoms, 6×6×6 k-mesh) on 16 vCPUs, summing to 46 min.", "r²SCAN single point (8 atoms, 216 k-points): 13 s on 4 vCPUs (AMD EPYC).", "Together these used 16 vCPU-hours.", "Its runs, timed or not, include those on the perfect crystal, but not any shared ones behind its element's energy."]}}